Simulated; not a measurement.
{"fragment": "Al(N(CH3)2)2Cp", "formula": "AlC9H17N2", "abbreviations": {"Cp": "cyclopentadienyl, C5H5"}, "face": "Al₃Ta(110)", "about": "Part of a network of reactions for the thermal atomic layer deposition of Al3Ta on itself. The slab was cut from the crystal at rev-vdW-DF2's lattice (a = 3.846, c = 8.550 Å), and is 8.1 Å thick, with its lowest 57% of atoms held and Al outermost. In rev-vdW-DF2 it had the lowest surface energy of 23 endings of 9 low-index faces that aren't polar, each in its smallest cell, at chemical potentials midway between those of the film's equilibria with its two neighbouring solids. In rev-vdW-DF2's tests of this slab with Cl, CO and an adatom, a finer k-mesh than the energies' moved an energy of adsorption by up to 0.01 eV (0.7%), a wider cell (where the site was the same) by 0.01 eV (0.6%), and more held layers by 0.04 eV (2.3%), where the percentages are of those energies' mean size.", "method": "Plane-wave PAW DFT. rev-vdW-DF2 made the structures and vibrations, from starts that learned potentials proposed, and r²SCAN+rVV10, optB88-vdW and RPBE are single points on those structures. optB88-vdW is close kin to rev-vdW-DF2, so their agreement shows little, and RPBE has no dispersion, so it binds large fragments too weakly. A star marks what is adsorbed. Each fragment is alone in its cell on a clean face, where a film that grows is crowded and rough. Energies are electronic, with no zero-point energy unless they say so. The slab is Al88Ta24, with its lowest 64 atoms held, in a cell of 1.86 nm² by 27.5 Å, with a dipole correction. Its k-mesh is 2×2 shifted for structures and 3×3 shifted for energies, which are extrapolated from a Gaussian smearing of 0.2 eV. Each energy had a search for lower electronic states. rev-vdW-DF2's also tested for a magnet, and the other methods have spin only where it found one. Free molecules and solids were relaxed in rev-vdW-DF2 too, in cells and meshes of their own, and each method has one cutoff for them and the slab. Atoms count as bonded within 1.22 times the sum of their covalent radii plus 0.1 Å, and hollows of different stacking aren't told apart. Wavenumbers are with the slab held still, so by the reduced mass the stretch of a bond to one of its atoms is too low, by up to about half where that atom is much the lighter.", "search": "The learned potential PET-MAD relaxed 112 starts, which were made by docking it at random sites. It then tried 96 changes to the lowest. Another learned potential relaxed 144 more starts. DFT relaxed 4 of the proposed structures.", "known_errors": ["Against 9 binding energies of H, O and small molecules on Ru, Rh and Ir, derived from measurements, the mean absolute error was 0.33 eV (29% of the mean size) in rev-vdW-DF2, 0.49 (43%) in r²SCAN+rVV10, 0.33 (29%) in optB88-vdW and 0.29 (25%) in RPBE. In rev-vdW-DF2, all of them were too strong. RPBE's error is mostly that of NH₃ and two alkanes, which it binds too weakly or not at all. In rev-vdW-DF2, 7 differences between them of over 0.2 eV (0.61 on average) were 25% off, and 100% had the right sign. So rev-vdW-DF2 missed our pass mark (0.2 eV and 25%, with differences under 50% off and 85% right in sign). Trends between faces are barely tested. No measured case had a halogen, a precursor or a large ligand, or was on Mo or a compound.", "In all 26 whole reactions that were checked against tabulated enthalpies (of metal halides, carbonyls and RuO₄), all four methods put the way from the gaseous precursor to the film too far uphill, by a mean 1.6 to 1.9 eV a molecule (47% to 57% of the mean size). Their spread doesn't show this error, and how it's shared among the steps is unknown.", "A random 75 early fragments were searched again, about three times as hard and from another seed. In rev-vdW-DF2 that found a state over 0.1 eV lower (3% of a mean formation energy) in 6 of them, by at most 0.8 eV. The larger ones among them had had about 50 to 65 starts on PET-MAD, where later ones have 112."], "first_starts_that_became_something_else_on_PET-MAD": {"Al(cyclo[CCHCHCHCH])(N(CH3)2)2* + H*": 1}, "adsorption_energy_eV": {"reaction": "Al(N(CH3)2)2Cp(g) → Al(N(CH3)2)2(Cp)*", "rev-vdW-DF2": -3.08, "r²SCAN+rVV10": -3.23, "optB88-vdW": -3.08, "RPBE": -1.03, "range": "2.20 eV, 84% of their mean size (0.15 eV without RPBE)", "signs": "agree"}, "formation_energy_eV": {"reaction": "Al(solid) + 9 CH4(g) + 2 NH3(g) → Al(N(CH3)2)2(Cp)* + 12.5 H2(g)", "rev-vdW-DF2": 6.14, "r²SCAN+rVV10": 7.22, "optB88-vdW": 5.84, "RPBE": 9.93, "range": "4.09 eV, 56% of their mean size (1.38 eV without RPBE)", "signs": "agree"}, "desorption": {"about": "Whole, by detailed balance with an ideal gas, assuming that every collision sticks with no barrier, on 15 sites a nm². It may react sooner. The adsorbate's atoms vibrate harmonically on a rigid slab, with imaginary modes and those under 50 cm⁻¹ raised to that, which understates the entropy of what is loosely bound.", "°C": [200, 300, 400], "rev-vdW-DF2_zero_point_change_on_adsorbing_eV": 0.08, "free_energy_of_adsorption_at_10_Pa_eV": {"rev-vdW-DF2": [-1.37, -1.02, -0.68], "r²SCAN+rVV10": [-1.52, -1.17, -0.83], "optB88-vdW": [-1.36, -1.01, -0.67], "RPBE": [0.69, 1.03, 1.37]}, "log10_rate_constant_per_s": {"rev-vdW-DF2": [-10.8, -5.2, -1.4], "r²SCAN+rVV10": [-12.4, -6.6, -2.5], "optB88-vdW": [-10.7, -5.2, -1.3], "RPBE": [11.1, 12.8, 14.0], "range": [23.5, 19.4, 16.5], "range_without_RPBE": [1.7, 1.4, 1.2]}}, "in_rev-vdW-DF2": {"bonded": "Al to 2 Al and 1 Ta; N to 1 Al (×2)", "bonds_to_the_slab_Å": {"Al1–Al(s)": [2.72, 2.72], "Al1–Ta(s)": [2.84], "N6–Al(s)": [2.04], "N15–Al(s)": [2.04]}, "own_bonds_Å": {"Al1–N6": 2.0, "C2–N6": 1.47, "N6–C7": 1.48, "Al1–N15": 2.0, "C11–N15": 1.47, "N15–C16": 1.48, "Al1–C22": 2.17, "C20–C22": 1.45, "C22–C24": 1.45, "C24–C26": 1.39, "C20–C28": 1.39, "C26–C28": 1.44}, "bader_charge_e": -1.05, "bader_charges_e": {"Al1": 1.55, "C2": 0.29, "N6": -1.49, "C7": 0.31, "C11": 0.29, "N15": -1.49, "C16": 0.31, "C20": -0.09, "C22": -0.46, "C24": -0.1, "C26": -0.17, "C28": -0.17}, "work_function_eV": {"clean": 4.01, "with_it": 3.37}, "d_band_centre_of_the_bonded_atoms_when_clean_eV": 0.47, "largest_move_of_a_slab_atom_Å": 0.16, "wavenumbers_cm-1": "59 67 81 84 113 115 147 161 184 186 194 200 205 212 235 238 247 309 342 354 377 386 396 419 435 518 543 575 600 731 740 771 819 821 865 882 891 898 974 982 1017 1023 1042 1066 1067 1073 1089 1097 1106 1126 1130 1196 1199 1233 1304 1378 1379 1384 1403 1404 1413 1414 1419 1424 1429 1439 1451 1456 1462 1471 2845 2846 2897 2902 2904 2905 2946 2951 2986 2986 3018 3038 3064 3108 3119 3157 3159", "poses_and_their_eV_above_it_on_the_structures_mesh": [["Al to 2 Al and 1 Ta; N to 1 Al (×2)", 0.0], ["Al to 2 Al and 1 Ta; N to 1 Al (×2)", 0.33], ["Al to 3 Al and 1 Ta; N to 1 Al (×2); C to 1 Al (×2)", 0.53]], "structure_Å": "Al1 0.00 0.00 1.67; C2 1.89 -2.01 2.48; H3 2.53 -1.38 1.86; H4 2.02 -1.73 3.55; H5 2.25 -3.05 2.38; N6 0.47 -1.90 2.08; C7 -0.27 -2.86 2.92; H8 -0.37 -2.51 3.97; H9 0.28 -3.82 2.94; H10 -1.26 -3.08 2.51; C11 -2.39 1.37 2.48; H12 -3.49 1.48 2.38; H13 -1.93 2.14 1.86; H14 -2.15 1.56 3.55; N15 -1.96 0.02 2.08; C16 -2.72 -0.92 2.93; H17 -3.78 -0.62 2.94; H18 -2.35 -0.94 3.97; H19 -2.70 -1.94 2.51; C20 0.55 2.55 2.98; H21 -0.43 2.98 3.19; C22 0.94 1.17 3.24; H23 0.49 0.59 4.05; C24 2.36 1.12 2.97; H25 3.02 0.28 3.16; C26 2.77 2.35 2.46; H27 3.79 2.63 2.20; C28 1.64 3.24 2.47; H29 1.66 4.30 2.21; Ta(s) 0.30 0.39 -1.14; Al(s) 0.13 -2.22 0.10; Al(s) -2.19 -0.39 0.10"}, "run_times": ["a search for a fragment's poses with the learned potential PET-MAD (141 atoms): 1,071 s on 16 vCPUs (AMD EPYC).", "relaxations with a learned potential, and not DFT (141 atoms): 23 s on one shared H100.", "rev-vdW-DF2 relaxation of a slab, 5 runs (112 to 141 atoms): 74 to 427 s each on 16 vCPUs (AMD EPYC, Intel Xeon).", "rev-vdW-DF2 single point on a slab, with a search for lower electronic states, 3 runs (112 to 141 atoms): 42 to 577 s each on 16 vCPUs (AMD EPYC).", "r²SCAN+rVV10 single point on a slab, with a search for lower electronic states, 2 runs (112 to 141 atoms): 257 to 344 s each on 16 vCPUs (AMD EPYC).", "optB88-vdW single point on a slab, with a search for lower electronic states, 2 runs (112 to 141 atoms): 103 to 129 s each on 16 vCPUs (AMD EPYC).", "RPBE single point on a slab, with a search for lower electronic states, 2 runs (112 to 141 atoms): 81 to 89 s each on 16 vCPUs (Intel Xeon).", "rev-vdW-DF2 force constants of an adsorbate by finite differences in the DFT code, 5 runs (141 atoms): 970 to 3,918 s each on 16 vCPUs (AMD EPYC, Intel Xeon)."]}